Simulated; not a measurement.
{"formula": "Ni3Rh2Pt3", "space_group": "Immm", "property": "orbital make-up of the electronic states", "method": {"name": "r²SCAN, with Löwdin's projections of the states", "program": "our DFT code", "known_error": "In our tests on 61 crystals, our DFT code and VASP agreed within 0.05 eV on a centre and 1 point on a share nine times in ten, but another choice of orbitals often changes a share by 10 to 60% of itself, and typically moves a centre by 0.1 eV, or by 0.3 for an early metal's d and 0.7 for a metal's p."}, "notes": ["Our DFT code projects the states on free atoms' orbitals, made orthogonal by Löwdin's method, and our own script averages over energy, so counts and shares are approximate.", "A shell's centre is the mean energy of the middle 80% of its filled states, over all its element's atoms, and its marks are the means around their 10% and 90% points. Its count includes its share of the bonds, so a formally empty shell has one too.", "Energies are from the Fermi level, and states are counted down to −12 eV. A shell may have gaps between its marks, so its centre is a mean and needn't be a level. Weight in a distant band can pull a mark far out, and the centre too.", "Densities of states are of both spins, and are converged to about 5%, except beside narrow peaks and in dips. Those at the Fermi level are averaged over about 0.1 eV, so beside a steep edge they take in its tail.", "The rest of the states lies in shells that aren't named, such as most elements' outer s, or in no orbital, as between the atoms. Most metals' empty p shells aren't projected on, so their neighbours' counts and shares take in part of that weight.", "These states are calculated without spin–orbit coupling, which would split Pt 5d.", "The remaining notes are on the crystal's structure and ground state.", "The magnetic orders were compared without spin–orbit coupling, which is strong on Rh, and can change which is lowest.", "r²SCAN can give a metal moments that are too large, or that the real one lacks, and can choose the wrong order."], "values": {"filled_shells": {"Ni 3d": {"electrons_per_atom": 8.7, "centre_eV": -2.12, "lower_mark_eV": -4.4, "upper_mark_eV": -0.6}, "Rh 4d": {"electrons_per_atom": 8.2, "centre_eV": -2.98, "lower_mark_eV": -5.6, "upper_mark_eV": -0.6}, "Pt 5d": {"electrons_per_atom": 9.0, "centre_eV": -3.75, "lower_mark_eV": -6.0, "upper_mark_eV": -1.0}}, "states_at_the_fermi_level_per_eV_per_atom": 0.86, "mean_states_per_eV_per_atom_in_ranges_from_the_fermi_level": {"−1.5 to 0 eV": 1.53, "−0.3 to 0 eV": 1.02, "0 to 0.3 eV": 0.91, "0 to 1.5 eV": 0.72}, "shares_at_the_fermi_level_percent": {"Ni 3d": 46, "Rh 4d": 24, "Pt 5d": 21, "the rest": 8}, "states_at_the_fermi_level_per_eV_per_atom_of_its_element": {"Ni 3d": 1.06, "Rh 4d": 0.84, "Pt 5d": 0.48}}, "structure": {"cell": {"a": 3.682, "b": 3.793, "c": 15.317}, "sites": [["Ni", "2a", 0, 0, 0], ["Ni", "4j", 0.5, 0, 0.3744], ["Rh", "4i", 0, 0, 0.2517], ["Pt", "2c", 0.5, 0.5, 0], ["Pt", "4j", 0.5, 0, 0.1234]], "relaxed_in": "r²SCAN", "starting_structure": "a calculated one from the Alexandria database"}, "ground_state": {"method": "r²SCAN", "program": "our DFT code", "energy_above_hull_meV_per_atom": 21, "magnetic_order": "ferromagnetic"}, "notes_on_the_results": {"notes": ["Within 1.5 eV of the Fermi level the density of states, per eV and atom and averaged over about 0.1 eV, is highest (1.93) at −1.40 eV. Within 1.5 eV of the Fermi level it is lowest (0.28) at +1.45 eV."]}, "run_times": {"this_property": ["Our DFT code, r²SCAN single point with density of states (8 atoms, 10×10×10 k-mesh, 18×18×18 k-mesh for the density of states, spin-polarised): 1.8 min on 16 vCPUs (AMD EPYC)."]}}